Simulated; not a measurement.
{"series": "Ions by the loss of F from GeF2X, in the gas", "what_changes": "the ligand X", "about": "These values are gathered from the members' own records, and the series may have further members that aren't given here. A pair of members is compared in the methods that have both. The methods disagree on it if two put it in opposite orders, each by more than any stated margin, and it's otherwise too close to tell if one is within that margin. Signs are counted likewise. A percentage is null where the mean size is within the margin. Agreement between methods doesn't show that they're right.", "quantities": [{"quantity": "the threshold at 0 K of dissociative attachment, with the electron on what is lost, in eV", "methods_and_checks": ["A threshold is the least energy that an electron has to bring for the parts at rest, with no barrier or resonance calculated, and a negative one means that the step gives out energy. Single points in PySCF, in a triple-zeta basis with diffuse functions (quadruple zeta for CCSD(T)), on ωB97X-D3(BJ) structures, with a shared spin–orbit shift and, unless the value is vertical, zero-point energy. A member may never have been made. Each ion has the lowest form that any start reached. Other isomers weren't searched for, and may lie lower. Thresholds of attachment aren't checked against measurements."], "members": [{"member": "e⁻ + GeHF2 → GeHF + F⁻ (X = H)", "ωB97M-V": 0.43, "PBE0-D3(BJ)": 0.6, "r²SCAN-D4": 0.76, "B2GP-PLYP-D3(BJ)": 0.5, "CCSD(T)": 0.48}, {"member": "e⁻ + GeMeF2 → GeMeF + F⁻ (X = Me)", "ωB97M-V": 0.46, "PBE0-D3(BJ)": 0.63, "r²SCAN-D4": 0.78, "B2GP-PLYP-D3(BJ)": 0.52, "CCSD(T)": 0.52}, {"member": "e⁻ + GeF3 → GeF2 + F⁻ (X = F)", "ωB97M-V": -0.57, "PBE0-D3(BJ)": -0.37, "r²SCAN-D4": -0.23, "B2GP-PLYP-D3(BJ)": -0.5, "CCSD(T)": -0.48}, {"member": "e⁻ + GeF2Cl → GeFCl + F⁻ (X = Cl)", "ωB97M-V": -0.37, "PBE0-D3(BJ)": -0.2, "r²SCAN-D4": -0.06, "B2GP-PLYP-D3(BJ)": -0.32, "CCSD(T)": -0.3}, {"member": "e⁻ + GeF2Br → GeFBr + F⁻ (X = Br)", "ωB97M-V": -0.28, "PBE0-D3(BJ)": -0.13, "r²SCAN-D4": 0.01, "B2GP-PLYP-D3(BJ)": -0.24, "CCSD(T)": -0.22}, {"member": "e⁻ + GeF2(NH2) → GeF(NH2) + F⁻ (X = NH2, amido)", "ωB97M-V": -0.28, "PBE0-D3(BJ)": -0.09, "r²SCAN-D4": 0.03, "B2GP-PLYP-D3(BJ)": -0.24, "CCSD(T)": -0.23}, {"member": "e⁻ + GeF2(OH) → GeF(OH) + F⁻ (X = OH, hydroxo)", "ωB97M-V": -0.47, "PBE0-D3(BJ)": -0.28, "r²SCAN-D4": -0.14, "B2GP-PLYP-D3(BJ)": -0.41, "CCSD(T)": -0.39}], "agreement": {"margin": 0.05, "all methods": {"on_each_member's_sign": {"agree": 5, "disagree": 0, "too_close_to_tell": 2}, "on_each_pair's_order": {"agree": 19, "disagree": 0, "too_close_to_tell": 2}}, "PBE0-D3(BJ) against ωB97M-V": {"on_each_member's_sign": {"agree": 7, "disagree": 0}, "on_each_pair's_order": {"agree": 19, "disagree": 0, "too_close_to_tell": 2}, "mean_difference": 0.177, "mean_absolute_difference_as_percent_of_the_mean_size": 43.4, "mean_absolute_difference_in_changes_between_members_as_percent_of_their_mean_size": 4.2}, "r²SCAN-D4 against ωB97M-V": {"on_each_member's_sign": {"agree": 5, "disagree": 0, "too_close_to_tell": 2}, "on_each_pair's_order": {"agree": 19, "disagree": 0, "too_close_to_tell": 2}, "mean_difference": 0.319, "mean_absolute_difference_as_percent_of_the_mean_size": 78.0, "mean_absolute_difference_in_changes_between_members_as_percent_of_their_mean_size": 4.2}, "B2GP-PLYP-D3(BJ) against ωB97M-V": {"on_each_member's_sign": {"agree": 7, "disagree": 0}, "on_each_pair's_order": {"agree": 19, "disagree": 0, "too_close_to_tell": 2}, "mean_difference": 0.0557, "mean_absolute_difference_as_percent_of_the_mean_size": 13.6, "mean_absolute_difference_in_changes_between_members_as_percent_of_their_mean_size": 3.2}, "CCSD(T) against ωB97M-V": {"on_each_member's_sign": {"agree": 7, "disagree": 0}, "on_each_pair's_order": {"agree": 19, "disagree": 0, "too_close_to_tell": 2}, "mean_difference": 0.0657, "mean_absolute_difference_as_percent_of_the_mean_size": 16.1, "mean_absolute_difference_in_changes_between_members_as_percent_of_their_mean_size": 3.8}}}, {"quantity": "the threshold at 0 K of dissociative ionisation, in eV", "methods_and_checks": ["A threshold is the least energy that an electron has to bring for the parts at rest, with no barrier or resonance calculated, and a negative one means that the step gives out energy. Single points in PySCF, in a triple-zeta basis with diffuse functions (quadruple zeta for CCSD(T)), on ωB97X-D3(BJ) structures, with a shared spin–orbit shift and, unless the value is vertical, zero-point energy. A member may never have been made. Each ion has the lowest form that any start reached. Other isomers weren't searched for, and may lie lower. The check that follows covers only the members that are marked as within it. On 16 measured thresholds of dissociative ionisation (of halomethanes, three hydrides and three carbonyls), ωB97M-V is off by a mean of 0.25 eV (2.1%), which passes the limit of 3% that was set beforehand, as do its trends."], "members": [{"member": "e⁻ + GeHF2 → GeHF⁺ + F + 2 e⁻ (X = H)", "ωB97M-V": 13.5, "PBE0-D3(BJ)": 13.48, "r²SCAN-D4": 13.66, "B2GP-PLYP-D3(BJ)": 13.54, "CCSD(T)": 13.64}, {"member": "e⁻ + GeMeF2 → GeMeF⁺ + F + 2 e⁻ (X = Me)", "ωB97M-V": 12.82, "PBE0-D3(BJ)": 12.78, "r²SCAN-D4": 12.94, "B2GP-PLYP-D3(BJ)": 12.86, "CCSD(T)": 12.97}, {"member": "e⁻ + GeF3 → GeF2⁺ + F + 2 e⁻ (X = F)", "ωB97M-V": 14.31, "PBE0-D3(BJ)": 14.27, "r²SCAN-D4": 14.42, "B2GP-PLYP-D3(BJ)": 14.36, "CCSD(T)": 14.46}, {"member": "e⁻ + GeF2Cl → GeFCl⁺ + F + 2 e⁻ (X = Cl)", "ωB97M-V": 13.69, "PBE0-D3(BJ)": 13.64, "r²SCAN-D4": 13.81, "B2GP-PLYP-D3(BJ)": 13.72, "CCSD(T)": 13.81}, {"member": "e⁻ + GeF2Br → GeFBr⁺ + F + 2 e⁻ (X = Br)", "ωB97M-V": 13.41, "PBE0-D3(BJ)": 13.36, "r²SCAN-D4": 13.54, "B2GP-PLYP-D3(BJ)": 13.43, "CCSD(T)": 13.52}, {"member": "e⁻ + GeF2(NH2) → GeF(NH2)⁺ + F + 2 e⁻ (X = NH2, amido)", "ωB97M-V": 12.67, "PBE0-D3(BJ)": 12.7, "r²SCAN-D4": 12.9, "B2GP-PLYP-D3(BJ)": 12.76, "CCSD(T)": 12.85}, {"member": "e⁻ + GeF2(OH) → GeF(OH)⁺ + F + 2 e⁻ (X = OH, hydroxo)", "ωB97M-V": 13.46, "PBE0-D3(BJ)": 13.4, "r²SCAN-D4": 13.54, "B2GP-PLYP-D3(BJ)": 13.5, "CCSD(T)": 13.59}], "agreement": {"margin": 0.05, "all methods": {"on_each_member's_sign": {"agree": 7, "disagree": 0}, "on_each_pair's_order": {"agree": 18, "disagree": 0, "too_close_to_tell": 3}}, "PBE0-D3(BJ) against ωB97M-V": {"on_each_member's_sign": {"agree": 7, "disagree": 0}, "on_each_pair's_order": {"agree": 19, "disagree": 0, "too_close_to_tell": 2}, "mean_difference": -0.0329, "mean_absolute_difference_as_percent_of_the_mean_size": 0.3, "mean_absolute_difference_in_changes_between_members_as_percent_of_their_mean_size": 5.0}, "r²SCAN-D4 against ωB97M-V": {"on_each_member's_sign": {"agree": 7, "disagree": 0}, "on_each_pair's_order": {"agree": 18, "disagree": 0, "too_close_to_tell": 3}, "mean_difference": 0.136, "mean_absolute_difference_as_percent_of_the_mean_size": 1.0, "mean_absolute_difference_in_changes_between_members_as_percent_of_their_mean_size": 8.3}, "B2GP-PLYP-D3(BJ) against ωB97M-V": {"on_each_member's_sign": {"agree": 7, "disagree": 0}, "on_each_pair's_order": {"agree": 19, "disagree": 0, "too_close_to_tell": 2}, "mean_difference": 0.0443, "mean_absolute_difference_as_percent_of_the_mean_size": 0.3, "mean_absolute_difference_in_changes_between_members_as_percent_of_their_mean_size": 3.7}, "CCSD(T) against ωB97M-V": {"on_each_member's_sign": {"agree": 7, "disagree": 0}, "on_each_pair's_order": {"agree": 19, "disagree": 0, "too_close_to_tell": 2}, "mean_difference": 0.14, "mean_absolute_difference_as_percent_of_the_mean_size": 1.0, "mean_absolute_difference_in_changes_between_members_as_percent_of_their_mean_size": 4.3}}}, {"quantity": "the threshold at 0 K of dissociative attachment, with the electron on what remains, in eV", "methods_and_checks": ["A threshold is the least energy that an electron has to bring for the parts at rest, with no barrier or resonance calculated, and a negative one means that the step gives out energy. Single points in PySCF, in a triple-zeta basis with diffuse functions (quadruple zeta for CCSD(T)), on ωB97X-D3(BJ) structures, with a shared spin–orbit shift and, unless the value is vertical, zero-point energy. A member may never have been made. Each ion has the lowest form that any start reached. Other isomers weren't searched for, and may lie lower. Thresholds of attachment aren't checked against measurements."], "members": [{"member": "e⁻ + GeHF2 → GeHF⁻ + F (X = H)", "ωB97M-V": 2.87, "PBE0-D3(BJ)": 2.81, "r²SCAN-D4": 2.94, "B2GP-PLYP-D3(BJ)": 2.95, "CCSD(T)": 2.91}, {"member": "e⁻ + GeMeF2 → GeMeF⁻ + F (X = Me)", "ωB97M-V": 3.21, "PBE0-D3(BJ)": 3.16, "r²SCAN-D4": 3.29, "B2GP-PLYP-D3(BJ)": 3.27, "CCSD(T)": 3.24}, {"member": "e⁻ + GeF3 → GeF2⁻ + F (X = F)", "ωB97M-V": 2.06, "PBE0-D3(BJ)": 2.02, "r²SCAN-D4": 2.19, "B2GP-PLYP-D3(BJ)": 2.13, "CCSD(T)": 2.16}, {"member": "e⁻ + GeF2Cl → GeFCl⁻ + F (X = Cl)", "ωB97M-V": 1.88, "PBE0-D3(BJ)": 1.85, "r²SCAN-D4": 2.01, "B2GP-PLYP-D3(BJ)": 1.94, "CCSD(T)": 1.95}, {"member": "e⁻ + GeF2Br → GeFBr⁻ + F (X = Br)", "ωB97M-V": 1.84, "PBE0-D3(BJ)": 1.81, "r²SCAN-D4": 1.97, "B2GP-PLYP-D3(BJ)": 1.9, "CCSD(T)": 1.89}, {"member": "e⁻ + GeF2(NH2) → GeF(NH2)⁻ + F (X = NH2, amido)", "ωB97M-V": 2.96, "PBE0-D3(BJ)": 2.94, "r²SCAN-D4": 3.1, "B2GP-PLYP-D3(BJ)": 3.02, "CCSD(T)": 3.01}, {"member": "e⁻ + GeF2(OH) → GeF(OH)⁻ + F (X = OH, hydroxo)", "ωB97M-V": 2.52, "PBE0-D3(BJ)": 2.48, "r²SCAN-D4": 2.64, "B2GP-PLYP-D3(BJ)": 2.58, "CCSD(T)": 2.59}], "agreement": {"margin": 0.05, "all methods": {"on_each_member's_sign": {"agree": 7, "disagree": 0}, "on_each_pair's_order": {"agree": 20, "disagree": 0, "too_close_to_tell": 1}}, "PBE0-D3(BJ) against ωB97M-V": {"on_each_member's_sign": {"agree": 7, "disagree": 0}, "on_each_pair's_order": {"agree": 20, "disagree": 0, "too_close_to_tell": 1}, "mean_difference": -0.0386, "mean_absolute_difference_as_percent_of_the_mean_size": 1.6, "mean_absolute_difference_in_changes_between_members_as_percent_of_their_mean_size": 2.4}, "r²SCAN-D4 against ωB97M-V": {"on_each_member's_sign": {"agree": 7, "disagree": 0}, "on_each_pair's_order": {"agree": 20, "disagree": 0, "too_close_to_tell": 1}, "mean_difference": 0.114, "mean_absolute_difference_as_percent_of_the_mean_size": 4.6, "mean_absolute_difference_in_changes_between_members_as_percent_of_their_mean_size": 4.5}, "B2GP-PLYP-D3(BJ) against ωB97M-V": {"on_each_member's_sign": {"agree": 7, "disagree": 0}, "on_each_pair's_order": {"agree": 20, "disagree": 0, "too_close_to_tell": 1}, "mean_difference": 0.0643, "mean_absolute_difference_as_percent_of_the_mean_size": 2.6, "mean_absolute_difference_in_changes_between_members_as_percent_of_their_mean_size": 1.1}, "CCSD(T) against ωB97M-V": {"on_each_member's_sign": {"agree": 7, "disagree": 0}, "on_each_pair's_order": {"agree": 20, "disagree": 0, "too_close_to_tell": 1}, "mean_difference": 0.0586, "mean_absolute_difference_as_percent_of_the_mean_size": 2.4, "mean_absolute_difference_in_changes_between_members_as_percent_of_their_mean_size": 4.1}}}]}